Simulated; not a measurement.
{"formula": "Y3AuGa12", "space_group": "P4/mmm", "property": "Mössbauer parameters", "of": {"nucleus": "197Au"}, "method": {"name": "r²SCAN", "program": "dft", "known_error": "Those of linear gold(I) were 11 to 38% too small, and those of square-planar gold(III) up to 1.9 mm/s off, most of all where the measured one is near zero."}, "notes": ["Spin–orbit coupling is left out, which can move the gradients at and beside Au. In our tests it moved some heavy elements' by next to nothing, and Bi's in Bi₂Se₃ by over half."], "structure": {"cell": {"a": 4.181, "c": 17.258}, "sites": [["Y", "1a", 0, 0, 0], ["Y", "2g", 0, 0, 0.2579], ["Au", "1b", 0, 0, 0.5], ["Ga", "1c", 0.5, 0.5, 0], ["Ga", "1d", 0.5, 0.5, 0.5], ["Ga", "2h", 0.5, 0.5, 0.234], ["Ga", "4i", 0, 0.5, 0.1273], ["Ga", "4i", 0, 0.5, 0.3889]], "relaxed_in": "r²SCAN", "starting_structure": "a calculated one from the Alexandria database"}, "values": {"sites": {"Au": {"isomer_shift_mm_per_s": null, "quadrupole_splitting_mm_per_s": 0.5, "Vzz_1e21_V_per_m2": 4.69, "asymmetry": 0, "Vzz_axis": "along c"}}}, "ground_state": {"method": "r²SCAN", "program": "dft", "energy_above_hull_meV_per_atom": 116, "magnetic_order": "none"}, "notes_on_the_results": {"notes": ["The parameters are for atoms at rest. Velocities are for the γ ray of 77.3 keV. The splitting has the sign of eQVzz, for the ground level's tabulated quadrupole moment Q of +547 mb (Stone, IAEA, INDC(NDS)-0833, 2021).", "At Au the isomer shift comes out as +2.22 mm/s.", "At Au, a coarser mesh of k-points changes the quadrupole splitting by 0.07 mm/s.", "By Löwdin's projections in the DFT code, Au's d orbitals hold 9.57 electrons, and dxy + dx²−y² − (dxz + dyz)/2 − dz² is 0.00, with z along the axis of Vzz. These counts move charge from anions to cations, so they compare only between sites with like neighbours, and to about 0.03 electron. A positive imbalance makes Vzz more positive, but uneven p orbitals, which aren't counted, often outweigh it.", "The isomer shift is against a source in Pt, from the density at the nucleus by a straight line that is fitted to the measured shifts of 12 sites. It misses those by nearly a fifth of their range, so the shift isn't given as a value."]}, "run_times": {"this_property": ["r²SCAN single point with electric field gradients (16 atoms, 676 k-points): 2.3 min on 4 vCPUs (Intel Xeon).", "r²SCAN single point with electric field gradients on a coarser k-mesh as a check (16 atoms, 288 k-points): 56 s on 4 vCPUs (Intel Xeon).", "r²SCAN single point (16 atoms, 288 k-points): 85 s on 4 vCPUs (Intel Xeon).", "Together these used 19 vCPU-minutes."]}}